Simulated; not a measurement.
{"formula": "BiTeI", "space_group": "P3m1", "property": "the electronic and static permittivities, Born charges and optical vibrations at Γ", "method": {"name": "the dielectric response, starting from the crystal as relaxed in revPBE", "program": "our DFT code", "run_in": "revPBE", "as_run": ["Our DFT code calculated the response to a field and the vibrations at Γ by perturbation theory in revPBE, for the relaxed crystal. The k-mesh may be coarse for the vibrations. It wasn't refined further, since a small error in their forces would change the static permittivity by under 4%."], "by_quantity": ["birefringence: revPBE, of the electrons alone, at long wavelengths; in size", "refractive index: revPBE, of the electrons alone, at long wavelengths"], "in_general": "Perturbation theory gives the electronic permittivity and, except in most magnets, the Born charges. Where it can't take the ground state's functional, another stands in. Harmonic vibrations give the ions' part. Against measurements, r²SCAN's electronic permittivity was typically 5% off (HSE06's 2%), at worst 31% high or 66% low, and the top frequency 3%. Across 120 crystals, r²SCAN's static permittivity was typically 4% off below 20, and 21% above. Our DFT code gives the electrons' response and force constants. A repeat uses VASP. Our own scripts take slopes where runs give only forces or Berry phases, impose symmetry and sum rules, find the modes, and apply Gonze and Lee's formulas.", "caveats": ["It is sometimes given in P3, a subgroup of this structure's P3m1."]}, "notes": ["Our DFT code calculated the response to a field and the vibrations at Γ by perturbation theory in revPBE, for the relaxed crystal. The k-mesh may be coarse for the vibrations. It wasn't refined further, since a small error in their forces would change the static permittivity by under 4%."], "caution": "Some of these results are doubtful; see the notes after them.", "structure": {"cell": {"a": 4.479, "c": 9.747}, "sites": [["Bi", "1a", 0, 0, 0], ["Te", "1b", "1/3", "2/3", 0.1738], ["I", "1c", "2/3", "1/3", 0.7868]], "relaxed_in": "revPBE", "starting_structure": "a calculated one from the Materials Project"}, "values": {"electronic_permittivity": 6.63, "static_permittivity": 18.2, "refractive_index": 2.576, "birefringence": 1.328, "lowest_optical_vibration_at_Γ_in_cm⁻¹": 55, "highest_vibration_at_Γ_without_the_longitudinal_shift_in_cm⁻¹": 142, "highest_vibration_at_Γ_with_the_longitudinal_shift_in_cm⁻¹": 143}, "notes_on_the_results": {"notes": ["Electronic permittivity ε∞, with the ions held: 8.65 in the plane of a and b and 2.60 along c, with a mean of 6.63. Well below the gap and above the vibrations, the mean gives a refractive index of 2.576, and the birefringence is 1.328, with the lower index for a field along c.", "Born charges in e, as means over directions: Bi +3.77 (principal values +0.67, +5.33 and +5.33), Te −1.84 (principal values −2.69, −2.69 and −0.15), I −1.93 (principal values −2.63, −2.63 and −0.52). For a shift and a field along c they are +0.67, −0.15 and −0.52.", "Static permittivity, with the ions free and the cell held: 26.0 in the plane of a and b and 2.70 along c, with a mean of 18.2. Of the 11.6 that the ions add to the mean, 9.68 comes from the vibration at 55 cm⁻¹ (kinetic energy 66% I and 34% Bi) and 1.86 from that at 100 cm⁻¹ (72% Te and 21% Bi). The polar vibrations' mean frequency, weighted by what each adds and taken over inverse squares, is 58 cm⁻¹.", "Optical vibrations at Γ, without the longitudinal shift, in cm⁻¹: 55* (×2), 95*, 100* (×2), 142*. Those marked * are infrared-active. The lowest one's kinetic energy is 66% I and 34% Bi, and the highest one's 49% Bi and 46% Te. With the field that a long polar wave brings, the highest frequency in any direction is 143 cm⁻¹."], "on_the_method": {"caveats": ["Its layers, chains or molecules are all but unbound in this functional, so its volume probably depends on where the relaxation stopped."]}}, "run_times": {"this_calculation": ["Our DFT code, revPBE DFPT Γ-point phonons, permittivity and Born charges with their ground state (3 atoms, 108 k-points, 256-point k-mesh for the field's response in a reduced basis): 99 s on 4 vCPUs (Intel Xeon)."]}}